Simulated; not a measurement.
{"formula": "CoMn5S8", "space_group": "F-43m", "property": "magnetic moments under pressure", "method": {"name": "r²SCAN, from cells of slightly less and more volume with the shape and atoms relaxed, at 0 K", "program": "dft", "known_error": "In our tests of r²SCAN on three strongly magnetic metals, the net moment's fall with pressure was within 12% of the measured one in two of them, but three times too small in YFe₂, and in 29 crystals whose d ln m/d ln V was 1 or more, another meta-GGA found no magnetic order in half, and typically differed by a factor of two in the rest."}, "notes": ["r²SCAN can give V, Cr or Mn moments that are too large, or that the real metal lacks, and may then make it far too soft. In one test, on ten metals in which a third or more of the atoms were of those elements and had at least 1 μB, three bulk moduli were 24 to 43% below the measured ones, and the rest within 18%.", "The remaining notes are on the crystal's structure and ground state.", "Without a U, r²SCAN can turn an insulating sulfide or selenide with moments into a metal, as r²SCAN did GaV₄S₈ in our tests, though most such metals had no gap in HSE06 either.", "r²SCAN can give a metal moments that are too large, or that the real one lacks, and can choose the wrong order.", "r²SCAN's large moments on Mn made several metals' volumes over 5% too large in our tests."], "values": {"log_moment_slope_with_log_volume": 0.6, "hydrostatic_bulk_modulus_GPa": 72.2}, "structure": {"cell": {"a": 10.029}, "sites": [["Co", "4a", 0, 0, 0], ["Mn", "4c", 0.25, 0.25, 0.25], ["Mn", "16e", 0.6249, 0.6249, 0.6249], ["S", "16e", 0.3841, 0.3841, 0.3841], ["S", "16e", 0.8697, 0.8697, 0.8697]], "relaxed_in": "r²SCAN", "starting_structure": "a calculated one from the Alexandria database"}, "ground_state": {"method": "r²SCAN", "program": "dft", "energy_above_hull_meV_per_atom": 23, "magnetic_order": "ferrimagnetic"}, "notes_on_the_results": {"notes": ["With 2% less and more volume (steps of 0.02 in ln V), and the shape and atoms relaxed, in the same magnetic order, the pressure changes by +1.49 and −1.40 GPa, which is a bulk modulus of 72.2 GPa.", "The integral of the spin density's size, which is 1.70 μB per atom, changes by −1.23% when squeezed and by +1.18% when stretched, so d ln m/d ln V is 0.60. The net moment doesn't change.", "The remaining notes are on the crystal's structure and ground state.", "Against the structure on which the magnetic orders were first compared, the lowest one's relaxation shifts atoms by up to 0.04 Å."]}, "run_times": {"this_property": ["r²SCAN relaxation in a fixed cell, 3 runs (14 atoms, 7×7×7 k-mesh, spin-polarised, 3 steps): 12 to 18 s each on 16 vCPUs (AMD EPYC), summing to 43 s."]}}